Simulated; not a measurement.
{"formula": "K3Na3CrBr8", "space_group": "C2/m", "property": "magnetocrystalline anisotropy and orbital moments", "method": {"name": "r²SCAN with spin–orbit coupling, in the projected form, by second variation", "program": "dft", "known_error": "Our tests hardly cover such a crystal, and so don't give its error. r²SCAN has no unique form for spins that can tilt. On 60 random magnets with small cells, in the DFT code but with older PAW data and coarser k-meshes, the spin–orbit part in its multicollinear form, which we trust less, differed from the projected form's by a median of 21%, and had the other sign for 6. In the projected form, second variation came within 10% of self-consistent runs for 56 of the 58 of those that had both."}, "notes": ["These values belong to the calculated collinear order, which may well not be the real one, and another order would have others.", "An element's sites are numbered as they come in the structure.", "The remaining notes are on the crystal's structure and ground state.", "In our tests on five chlorides and bromides, the gap in r²SCAN with a U was up to 1.5 eV too narrow.", "r²SCAN+U+rVV10 can choose the wrong magnetic order, or give one to a crystal that really has none.", "With a U, an order of the d orbitals can distort a crystal far more than it really does."], "caution": "Some of these results are doubtful; see the notes after them.", "values": {"anisotropy_constant_MJ_per_m3": 0.066, "anisotropy_energy_meV_per_magnetic_atom": 0.19, "easy_axis": "[0.97 0 1]", "direction_is_clear_of_the_known_error": null, "spin_magnetisation_T": 0.1, "orbital_moments_μB": {"spins along [0.97 0 1]": {"Cr": -0.006, "Br3": 0.002}, "spins along [−0.06 0 1]": {"Cr": 0.003, "Br3": 0.001}}}, "structure": {"cell": {"a": 14.835, "b": 8.435, "c": 8.913, "beta": 123.75}, "sites": [["K", "2a", 0, 0, 0], ["K", "4e", 0.25, 0.25, 0], ["Na", "2d", 0, 0.5, 0.5], ["Na", "4f", 0.25, 0.25, 0.5], ["Cr", "2c", 0, 0, 0.5], ["Br", "4i", 0.2454, 0, 0.7253], ["Br", "4i", 0.2599, 0, 0.2785], ["Br", "8j", 0.0077, 0.2202, 0.3034]], "relaxed_in": "r²SCAN+U+rVV10 (U = 1 eV on Cr)", "starting_structure": "a calculated one from the Alexandria database"}, "ground_state": {"method": "r²SCAN+U+rVV10", "program": "dft", "energy_above_hull_meV_per_atom": 29, "magnetic_order": "ferromagnetic", "kind_of_order_is_decided_in_this_method": false}, "notes_on_the_results": {"notes": ["These values may be far off, even in sign, since it is an insulator whose Cr has 4 of one spin's d orbitals, and none of the other's, over 80% full.", "Spin–orbit coupling is added to the collinear state by second variation. In r²SCAN the spin moments within atomic spheres are Cr 3.60 μB. This calculation leaves out the U, so its moments and gap differ from the ground state's. Without spin–orbit coupling, and on a rough k-mesh, the gap is about 1.0 eV.", "The easiest direction comes out as [0.97 0 1]. Spins along [−0.06 0 1] cost 0.190 meV per magnetic atom more, and along b, the hardest, 0.195. The barrier between the first two is K = 0.066 MJ/m³. In our tests on insulators semilocal functionals have missed by as much as this K, so which direction is easiest is in some doubt.", "In meV per magnetic atom, the energy along [−0.06 0 1] less that along [0.97 0 1] is made of +0.189 from spin–orbit coupling in second variation and +0.002 from the dipolar fields between the atoms (without a sample's shape). Half the change in each element's spin–orbit energy is K +0.000, Na +0.000, Cr +0.252, Br −0.061. That splits what two elements cause together equally between them, and would add up to the first part if second order were exact.", "Orbital moments are means over a site's atoms, projected on orthogonalised (Löwdin) atomic orbitals, in second variation, and positive where parallel to the atom's spin.", "The anisotropy field 2|K|/M would be 1.65 T and the hardness 2.86, but no field, magnetic hardness or energy product is given as a value where μ₀M is under 0.2 T.", "The dipolar part is summed over the spin density of the run without spin–orbit coupling. It leaves out each atom's field on itself, taking an atom to be all the points that lie nearest to it. With touching spheres as the atoms, it would be +0.007 meV per magnetic atom, in place of +0.002.", "In its projected form, r²SCAN sees the spin density only along the direction that is being tested, so a tilt of the spins away from that direction has no exchange field.", "The finest k-mesh has 216 points, with a smearing of 0.05 eV. The directions are compared by their free energies at that smearing. The PAW data and the cutoff, of 528 eV, are the defaults of the DFT code.", "The anisotropy is for 0 K, and includes the dipolar energy. We haven't tested the orbital moments against measurements. The anisotropy belongs to the distorted crystal, and can be quite different in space group R-3m, with which the relaxation began.", "The remaining notes are on the crystal's structure and ground state.", "The crystal's relaxation began in space group R-3m with 15 atoms in the primitive cell, and didn't keep that symmetry.", "The magnetic order is undecided, since the lowest states are too close to rank with confidence. The spins lie 8.4 Å or more apart and hardly couple, so they would be paramagnetic at all but the lowest temperatures.", "The gap depends on the order: in r²SCAN+U+rVV10 and on the same k-points, another state, with opposed spins and no net moment, has a gap that is 0.05 eV wider."]}, "run_times": {"this_property": ["r²SCAN single point (15 atoms, 3×3×3 k-mesh, spin-polarised): 40 s on 4 vCPUs (Intel Xeon).", "NumPy and SciPy, dipolar sum over the spin density: 30 s on 4 vCPUs (Intel Xeon).", "r²SCAN single point with force-theorem magnetic anisotropy, continued from the converged state (15 atoms, 3×3×3 k-mesh, 6×6×6 k-mesh for the non-self-consistent bands, spin-polarised): 4.8 min on 4 vCPUs (Intel Xeon).", "Together these used 24 vCPU-minutes."]}}